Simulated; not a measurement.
{"material": "amorphous SiO₂/largely crystalline HfO₂ with an oxide layer of Ho, at 3.6×10¹⁴ cations/cm²", "family": "thinner and thicker dipole layers between amorphous silica and largely crystalline hafnia", "design": {"dopant": "Ho", "codopant": null, "share": 50, "cations": 4}, "added_cations_1e14_per_cm2": {"Ho": 3.63}, "method": "Learned potentials made this structure. NEP89 quenched the two films, and PET-MAD relaxed them, and then, with every mass set to 25 u, melted the middle of the stack at 5000 K, held it at 3200 K for 4.5 ps, cooled it to 1400 K in 9 ps and then to 100 K, and relaxed it. r²SCAN in our DFT code at 500 eV (PAW, Γ point, dipole correction) then relaxed it for up to 12 steps, towards 0.12 eV/Å. Atoms tagged 0 stayed where the potentials put them, and those tagged 2 moved as one body. The undoped stacks' and crystalline oxides' values were calculated beforehand in our DFT code, with the same PAW files. A threshold shift is the vacuum step of a blank, which is the same stack with a layer of HfO₂, less this stack's. The learned potential is poor for open 4f shells, so it melted Y in place of Ho, and only the DFT relaxation tells the two apart. There Ho is trivalent, with its 4f electrons held in the core, so their levels are left out of the gap. The blank's layer has as many cations as this one. What HSE06 adds to the blank is taken from a blank with eight. No cell was tested for whether bonds still join the silica to the hafnia.", "check_against_measurements": "At this dose the method failed its check. With La, Al and Y, mean shifts from the blank were 0.165 V off, where predicting no shift gives 0.166, though the three came out in the measured order. From the stack with no layer, which wasn't the check's zero, they were 0.05 V off. The measured values were interpolated or scaled from other doses, and the other elements and quantities are unchecked at this one. No measured shift was compared for Ho.", "limits": "There is no silicon channel, gate metal or fixed charge, and the layer was put at the interface by hand. The potentials have no explicit long-range electrostatics. PET-MAD's energies favour large dipoles more than r²SCAN's do, so it probably exaggerates differences between layers. The slab's free faces can set its gap. The melt's height is fixed by an assumed volume for each oxide, which the added thickness mostly repeats.", "note": "This is one small glass. Its step scatters from glass to glass by 0.6 to 1.2 V, depending on the layer, so only the mean of many is a prediction. A state's shares are as our DFT code divides it among the atoms, and another division would give other shares.", "caution": "Some of these results are doubtful; see the notes after them.", "zero_of_the_shifts": "The blank only adds HfO₂ to HfO₂, which should shift nothing, yet its vacuum step lies 0.21 ± 0.05 V from that of the stack with no layer, for an unknown cause. So the zero of these shifts is unsure by about that much, and those from the blank were mostly more negative than the measured ones. This layer's mean shift is negative from the blank and positive from the stack with no layer, so the calculation doesn't show which way it moves a threshold.", "threshold_shift_of_all_cells_V": {"mean": -0.063, "standard_error": 0.062, "cells": 128, "mean_from_the_stack_with_no_layer": 0.15}, "r2SCAN": {"vacuum_step_hafnia_less_silica_eV": -1.387, "slab_gap_eV": 4.094, "highest_filled_state_shares": {"O": 0.95, "Si": 0.03, "Hf": 0.01, "Ho": 0.01}, "lowest_empty_state_shares": {"O": 0.39, "Si": 0.0, "Hf": 0.6, "Ho": 0.0}, "threshold_shift_V": -0.605, "largest_force_left_eV_per_angstrom": 0.098, "dopants": {"Ho": {"effective_coordination_number": 4.56, "oxygen_bond_angstrom": 2.201, "share_of_its_oxygens_on_Si": 0.75, "share_of_its_oxygens_on_Hf": 0.38}}, "Si_O_Si_bridges": 41, "oxygens_on_one_Si": 14, "O_O_bonds": 0}, "structure_from_the_learned_potentials": {"cell_angstrom": [10.5, 10.5, 28.0], "elements": "O O O Si O Si O Si O O O Si Si O Si O Si O O Si O O O Si Si O O O Si Si O Si O Si O Si O Si O Si O O Si O Si O O O O Si O O O O O O O O O O Si O Si O Si O O O O O Si O Hf Hf O Hf O O O O O O Hf O Hf Hf O Hf O Hf O O O O O Hf Hf Hf O O Hf O Hf O O O O Hf Hf O O O Hf O O O Hf O O Hf O O O Hf O O O O O O Hf O Hf O O O Hf O O Hf O O Hf O O Ho O Ho Ho O O O Ho O", "tags": "1110100110100011111010010000001110010101011001001011010100111100100011102221121221221211112211121112121211212121221211222122212121112122121212211111111111", "positions_angstrom": [[2.944, 5.866, 10.263], [6.23, 3.521, 14.249], [4.401, 0.322, 9.943], [3.048, 6.274, 8.64], [5.637, 6.004, 10.159], [3.704, 4.766, 6.175], [3.866, 1.414, 7.685], [0.435, 0.429, 13.609], [6.086, 0.027, 11.81], [5.513, 8.206, 5.56], [9.57, 5.382, 12.337], [8.765, 9.824, 6.493], [5.03, 0.634, 8.502], [2.208, 0.648, 5.736], [4.52, 0.388, 11.57], [8.341, 9.489, 11.534], [5.662, 7.331, 9.172], [10.114, 0.636, 12.209], [8.515, 1.369, 10.053], [8.962, 6.721, 6.684], [4.657, 8.255, 14.586], [8.94, 5.704, 7.964], [10.147, 10.12, 5.648], [4.359, 5.774, 11.112], [7.987, 1.631, 8.479], [7.657, 6.452, 5.713], [0.04, 3.918, 9.121], [5.44, 9.821, 7.611], [5.764, 9.775, 6.004], [8.961, 4.293, 8.76], [3.345, 6.3, 16.174], [6.806, 9.138, 11.47], [2.422, 3.253, 10.431], [3.611, 1.467, 6.085], [2.461, 5.691, 5.572], [5.286, 7.445, 13.358], [8.666, 0.412, 7.683], [2.59, 5.521, 14.949], [1.766, 6.825, 7.819], [1.02, 10.224, 9.317], [6.324, 6.992, 7.758], [8.36, 4.233, 10.282], [5.163, 4.531, 13.691], [6.371, 1.542, 8.552], [6.106, 6.777, 6.152], [0.147, 3.129, 11.474], [8.414, 3.063, 7.83], [5.112, 5.533, 5.749], [1.998, 9.376, 10.256], [1.471, 6.856, 6.21], [6.35, 8.512, 10.027], [10.055, 9.777, 9.84], [4.819, 0.511, 5.408], [4.195, 7.074, 12.139], [8.879, 8.308, 7.089], [8.439, 3.012, 12.79], [3.632, 4.993, 7.795], [3.628, 3.132, 5.762], [1.523, 9.518, 16.725], [0.961, 1.366, 9.447], [9.25, 0.163, 10.907], [6.567, 8.063, 12.647], [1.202, 9.896, 6.155], [1.726, 8.403, 5.675], [9.203, 3.956, 11.705], [1.096, 9.805, 7.759], [4.09, 7.516, 8.838], [7.354, 10.024, 5.676], [1.955, 6.433, 13.746], [4.634, 4.493, 12.08], [0.937, 2.899, 10.013], [10.402, 6.494, 5.942], [3.929, 9.446, 22.158], [9.186, 9.442, 22.17], [5.075, 0.694, 22.592], [5.06, 7.67, 16.635], [9.907, 7.538, 15.473], [0.149, 2.442, 20.773], [8.969, 4.513, 18.031], [5.401, 5.945, 20.773], [5.072, 4.196, 22.587], [3.951, 7.577, 18.334], [3.925, 5.943, 22.157], [7.931, 2.442, 20.587], [5.587, 0.596, 16.938], [1.266, 0.694, 21.055], [9.564, 9.834, 17.629], [0.086, 7.929, 17.215], [5.743, 6.012, 13.943], [7.896, 2.635, 18.407], [0.152, 9.443, 20.775], [7.927, 5.945, 20.586], [1.505, 7.906, 18.899], [1.331, 4.068, 18.923], [4.15, 1.0, 18.326], [1.261, 7.692, 21.051], [0.346, 0.725, 16.921], [2.85, 2.55, 18.474], [6.65, 4.139, 18.968], [2.635, 0.698, 22.53], [2.824, 9.493, 18.389], [10.328, 7.688, 22.585], [2.689, 5.937, 18.357], [5.071, 7.694, 22.588], [9.237, 4.052, 15.4], [6.996, 0.706, 18.833], [7.89, 0.694, 22.548], [7.992, 2.756, 14.698], [3.926, 2.443, 22.16], [0.884, 5.995, 17.355], [2.674, 5.94, 20.568], [3.717, 9.722, 12.416], [1.263, 4.192, 21.052], [2.68, 9.454, 20.57], [9.737, 2.177, 17.744], [5.406, 9.446, 20.778], [7.836, 9.24, 18.473], [7.173, 2.063, 16.559], [2.632, 4.195, 22.526], [9.183, 2.439, 22.169], [0.146, 5.94, 20.77], [1.636, 2.375, 16.846], [7.886, 7.694, 22.543], [6.517, 4.194, 21.069], [10.328, 4.19, 22.587], [1.763, 1.378, 13.744], [2.679, 2.441, 20.569], [8.976, 7.454, 18.293], [2.632, 7.696, 22.52], [6.455, 6.302, 16.804], [7.552, 5.936, 18.395], [1.304, 4.58, 15.311], [9.181, 5.94, 22.169], [3.758, 4.266, 18.154], [7.885, 4.193, 22.543], [7.935, 9.451, 20.587], [0.231, 4.019, 17.114], [10.333, 0.691, 22.59], [6.603, 7.713, 19.041], [6.521, 0.695, 21.072], [4.154, 1.756, 12.266], [5.406, 2.444, 20.779], [6.516, 7.695, 21.07], [4.869, 1.071, 15.228], [6.572, 9.284, 16.882], [2.137, 8.283, 12.044], [1.128, 9.442, 13.599], [3.35, 10.291, 14.601], [10.203, 5.85, 14.291], [1.531, 0.631, 18.855], [4.065, 9.562, 16.735], [3.653, 4.376, 14.333], [2.553, 3.041, 12.541], [10.029, 0.844, 14.952]]}, "structure_after_r2SCAN": {"cell_angstrom": [10.5, 10.5, 28.0], "elements": "O O O Si O Si O Si O O O Si Si O Si O Si O O Si O O O Si Si O O O Si Si O Si O Si O Si O Si O Si O O Si O Si O O O O Si O O O O O O O O O O Si O Si O Si O O O O O Si O Hf Hf O Hf O O O O O O Hf O Hf Hf O Hf O Hf O O O O O Hf Hf Hf O O Hf O Hf O O O O Hf Hf O O O Hf O O O Hf O O Hf O O O Hf O O O O O O Hf O Hf O O O Hf O O Hf O O Hf O O Ho O Ho Ho O O O Ho O", "tags": "1110100110100011111010010000001110010101011001001011010100111100100011102221121221221211112211121112121211212121221211222122212121112122121212211111111111", "positions_angstrom": [[2.874, 5.853, 10.229], [6.004, 3.434, 14.111], [4.357, 0.304, 9.92], [3.048, 6.274, 8.64], [5.581, 5.981, 10.167], [3.704, 4.766, 6.175], [3.866, 1.414, 7.685], [0.182, 0.426, 13.501], [5.964, 0.044, 11.826], [5.513, 8.206, 5.56], [9.311, 5.372, 12.29], [8.765, 9.824, 6.493], [5.03, 0.634, 8.502], [2.208, 0.648, 5.736], [4.39, 0.367, 11.552], [8.238, 9.488, 11.523], [5.652, 7.307, 9.18], [10.017, 0.673, 12.062], [8.466, 1.365, 10.034], [8.962, 6.721, 6.684], [4.398, 8.192, 14.551], [8.94, 5.704, 7.964], [10.147, 10.12, 5.648], [4.274, 5.752, 11.089], [7.987, 1.631, 8.479], [7.657, 6.452, 5.713], [0.04, 3.918, 9.121], [5.44, 9.821, 7.611], [5.764, 9.775, 6.004], [8.961, 4.293, 8.76], [2.907, 6.406, 16.075], [6.696, 9.154, 11.494], [2.312, 3.247, 10.549], [3.611, 1.467, 6.085], [2.461, 5.691, 5.572], [5.143, 7.432, 13.355], [8.666, 0.412, 7.683], [2.321, 5.577, 14.802], [1.766, 6.825, 7.819], [0.944, 10.221, 9.306], [6.324, 6.992, 7.758], [8.267, 4.22, 10.218], [5.01, 4.539, 13.621], [6.371, 1.542, 8.552], [6.106, 6.777, 6.152], [0.002, 3.152, 11.489], [8.414, 3.063, 7.83], [5.112, 5.533, 5.749], [1.924, 9.366, 10.226], [1.471, 6.856, 6.21], [6.293, 8.5, 10.05], [9.973, 9.724, 9.782], [4.819, 0.511, 5.408], [4.078, 7.052, 12.111], [8.879, 8.308, 7.089], [8.202, 2.942, 12.635], [3.632, 4.993, 7.795], [3.628, 3.132, 5.762], [1.0, 9.594, 16.476], [0.872, 1.357, 9.483], [9.15, 0.115, 10.826], [6.413, 8.134, 12.702], [1.202, 9.896, 6.155], [1.726, 8.403, 5.675], [9.036, 3.932, 11.658], [1.096, 9.805, 7.759], [4.09, 7.516, 8.838], [7.354, 10.024, 5.676], [1.709, 6.506, 13.601], [4.485, 4.453, 12.03], [0.852, 2.888, 10.07], [10.402, 6.494, 5.942], [3.262, 9.558, 21.869], [8.519, 9.553, 21.881], [4.409, 0.805, 22.303], [4.658, 7.776, 16.667], [9.369, 7.688, 15.147], [-0.518, 2.553, 20.484], [8.416, 4.589, 17.743], [4.734, 6.057, 20.484], [4.405, 4.308, 22.298], [3.32, 7.692, 18.229], [3.258, 6.055, 21.868], [7.265, 2.554, 20.298], [5.044, 0.73, 16.755], [0.6, 0.805, 20.766], [9.005, 9.947, 17.355], [-0.504, 8.052, 16.902], [5.673, 5.982, 13.82], [7.348, 2.742, 18.144], [-0.515, 9.555, 20.486], [7.26, 6.057, 20.297], [0.854, 7.983, 18.621], [0.742, 4.22, 18.649], [3.563, 1.113, 18.12], [0.594, 7.804, 20.762], [-0.144, 0.817, 16.732], [2.304, 2.677, 18.231], [6.073, 4.234, 18.682], [1.968, 0.81, 22.242], [2.243, 9.555, 18.155], [9.662, 7.8, 22.296], [2.067, 6.052, 18.087], [4.404, 7.806, 22.3], [8.935, 4.1, 15.133], [6.39, 0.814, 18.597], [7.223, 0.806, 22.26], [7.782, 2.671, 14.52], [3.259, 2.555, 21.871], [0.29, 6.105, 16.956], [2.007, 6.052, 20.28], [3.58, 9.678, 12.368], [0.596, 4.303, 20.764], [2.013, 9.566, 20.281], [9.19, 2.273, 17.46], [4.74, 9.558, 20.489], [7.293, 9.36, 18.201], [6.701, 2.087, 16.332], [1.965, 4.306, 22.237], [8.516, 2.551, 21.881], [-0.52, 6.052, 20.481], [1.106, 2.476, 16.619], [7.219, 7.806, 22.254], [5.85, 4.306, 20.78], [9.662, 4.302, 22.299], [1.489, 1.364, 13.767], [2.012, 2.553, 20.28], [8.386, 7.569, 18.006], [1.966, 7.807, 22.232], [5.943, 6.302, 16.533], [7.028, 6.0, 18.118], [1.051, 4.594, 15.083], [8.514, 6.051, 21.88], [3.188, 4.395, 17.978], [7.218, 4.304, 22.254], [7.268, 9.563, 20.298], [-0.282, 4.09, 16.822], [9.666, 0.802, 22.301], [5.94, 7.829, 18.67], [5.854, 0.806, 20.784], [3.939, 1.706, 12.245], [4.739, 2.556, 20.49], [5.849, 7.806, 20.781], [4.239, 1.235, 15.112], [6.086, 9.441, 16.608], [2.023, 8.256, 11.972], [0.904, 9.445, 13.477], [2.971, 10.215, 14.478], [9.977, 5.962, 14.148], [0.917, 0.722, 18.598], [3.578, 9.625, 16.588], [3.482, 4.495, 14.269], [2.402, 3.003, 12.64], [9.606, 0.897, 14.711]]}, "notes_on_the_results": {"known_limit": "Where our DFT code holds a lanthanide's 4f shell in the core, it uses pslibrary's PAW files with an added f projector. That projector was set by agreement with VASP, so a repeat in VASP isn't wholly independent. "}, "run_times": ["melt and quench of 2 cells with the learned potential PET-MAD, 64 runs (154 atoms): 1,901 to 5,498 s each on 4 vCPUs (AMD EPYC, Intel Xeon).", "r²SCAN relaxation in our DFT code, 128 runs (154 atoms): 103 to 530 s each on 16 vCPUs (AMD EPYC, Intel Xeon).", "HSE06 single point in our DFT code, 4 runs (154 atoms): 610 to 1,066 s each on 16 vCPUs (AMD EPYC, Intel Xeon)."]}